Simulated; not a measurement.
{"formula": "Cs4SrSn3Se9", "space_group": "R3", "property": "effective masses", "method": {"name": "r²SCAN+rVV10 without spin–orbit coupling or phonons, as the bare bands' conductivity masses, averaged over each edge's carriers at 300 K", "program": "The DFT code and BoltzTraP2 26.3.1", "known_error": "We have no test on bands as narrow as its holes', whose masses depend strongly on the functional, and whose real carriers often hop as small polarons, while in our tests the electrons' masses of 12 semiconductors were 8% off HSE06's."}, "notes": ["A carrier's mass is the harmonic mean over directions.", "The distance to the next band is the least at one k-point, among the states within 0.1 eV of the edge.", "A density-of-states mass gives the effective density of states at 300 K, and can lie under the conductivity mass where a band isn't parabolic.", "Spin–orbit coupling on its heavy atoms can change the masses markedly.", "Coordinates of k are in the reciprocal axes of the conventional cell.", "The remaining notes are on the crystal's structure and ground state.", "The gap in r²SCAN+rVV10 is typically 20 to 30% too narrow, by our tests."], "structure": {"cell": {"a": 14.534, "c": 9.732}, "sites": [["Cs", "3a", 0, 0, 0], ["Cs", "9b", 0.0043, 0.5614, 0.3191], ["Sr", "3a", 0, 0, 0.4622], ["Sn", "9b", 0.0149, 0.4426, 0.9172], ["Se", "9b", 0.0268, 0.4331, 0.6545], ["Se", "9b", 0.0312, 0.8372, 0.2918], ["Se", "9b", 0.1719, 0.0545, 0.6874]], "relaxed_in": "r²SCAN+rVV10", "starting_structure": "a measured one from the Crystallography Open Database"}, "values": {"electron_mass_mₑ": 0.49, "electron_masses_by_direction_mₑ": {"in the ab plane": 0.48, "along c": 0.51}, "electron_density_of_states_mass_mₑ": 0.44, "effective_density_of_conduction_states_at_300_K_per_cm3": 7.4e+18, "conduction_bottom_at": "Γ", "distance_to_the_next_conduction_band_eV": 0.57, "hole_mass_mₑ": 5.8, "hole_masses_by_direction_mₑ": {"in the ab plane": 7.8, "along c": 3.8}, "hole_density_of_states_mass_mₑ": 9.4, "effective_density_of_valence_states_at_300_K_per_cm3": 7.3e+20, "valence_top_at": "near k = (0.32, −0.29, 0.02)", "distance_to_the_next_valence_band_eV": 0.05}, "ground_state": {"method": "r²SCAN+rVV10", "program": "dft", "energy_above_hull_meV_per_atom": 0, "magnetic_order": "none"}, "notes_on_the_results": {"notes": ["The valence band comes within 0.02 eV of its top at Γ too."]}, "run_times": {"this_property": ["r²SCAN+rVV10 single point with band energies, 5 runs (17 atoms, 3×3×3 k-mesh): from 33 s (bands at 23 k-points) to 1.8 min (bands at 320 k-points) on 16 vCPUs (AMD EPYC), summing to 6.5 min.", "r²SCAN+rVV10 single point with band energies (17 atoms, 3×3×3 k-mesh, bands at 1 k-point): 41 s on 4 vCPUs (AMD EPYC).", "BoltzTraP2, band interpolation and Boltzmann transport (17 atoms, 8 bands, 317 irreducible k-points): 6 s on 4 vCPUs (AMD EPYC).", "Together these used 1.8 vCPU-hours."]}}